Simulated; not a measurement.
{"formula": "Sc2Co12P7", "space_group": "P-6", "property": "magnetic moments under pressure", "method": {"name": "r²SCAN, from cells of slightly less and more volume with the shape and atoms relaxed, at 0 K", "program": "dft", "known_error": "In our tests of r²SCAN on three strongly magnetic metals, the net moment's fall with pressure was within 12% of the measured one in two of them, but three times too small in YFe₂, and in 29 crystals whose d ln m/d ln V was 1 or more, another meta-GGA found no magnetic order in half, and typically differed by a factor of two in the rest."}, "notes": ["The remaining notes are on the crystal's structure and ground state.", "r²SCAN puts the magnetic metals Cr, Fe and Co too low in energy beside many of their compounds, so one that has been made can seem unstable, most of all where that element is among its competing phases.", "r²SCAN can give a metal moments that are too large, or that the real one lacks, and can choose the wrong order."], "caution": "Some of these results are doubtful; see the notes after them.", "values": {"log_moment_slope_with_log_volume": 1.9, "hydrostatic_bulk_modulus_GPa": 216}, "structure": {"cell": {"a": 8.843, "c": 3.51}, "sites": [["Sc", "1a", 0, 0, 0], ["Sc", "1d", "1/3", "2/3", 0.5], ["Co", "3j", 0.1012, 0.3949, 0], ["Co", "3j", 0.3923, 0.2153, 0], ["Co", "3k", 0.0504, 0.77, 0.5], ["Co", "3k", 0.5351, 0.102, 0.5], ["P", "1e", "2/3", "1/3", 0], ["P", "3j", 0.0802, 0.6291, 0], ["P", "3k", 0.2578, 0.0421, 0.5]], "relaxed_in": "r²SCAN", "starting_structure": "a calculated one from the Materials Project"}, "ground_state": {"method": "r²SCAN", "program": "dft", "energy_above_hull_meV_per_atom": 1, "magnetic_order": "ferromagnetic"}, "notes_on_the_results": {"notes": ["With 2% less and more volume (steps of 0.02 in ln V), and the shape and atoms relaxed, in the same magnetic order, the pressure changes by +4.54 and −4.11 GPa, which is a bulk modulus of 216 GPa. Each 1% of volume changes a by 0.28% and c by 0.43%.", "The integral of the spin density's size, which is 0.38 μB per atom, changes by −3.47% when squeezed and by +4.15% when stretched, so d ln m/d ln V is 1.90. The net moment changes by −0.181 and +0.234 μB per formula unit.", "Its elastic constants didn't settle whether the structure is mechanically stable, and these results are for it with its symmetry kept."]}, "run_times": {"this_property": ["r²SCAN relaxation in a fixed cell, 7 runs (21 atoms, 504 k-points, spin-polarised): from 72 s (1 step) to 2.6 min (4 steps) on 16 vCPUs (AMD EPYC), summing to 15 min."]}}